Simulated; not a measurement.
{"formula": "CsLa2CuSe3S", "space_group": "Cmcm", "property": "orbital make-up of the electronic states", "method": {"name": "r²SCAN+rVV10, with Löwdin's projections of the states", "program": "our DFT code", "known_error": "In our tests on 61 crystals, our DFT code and VASP agreed within 0.05 eV on a centre and 1 point on a share nine times in ten, but another choice of orbitals often changes a share by 10 to 60% of itself, and typically moves a centre by 0.1 eV, or by 0.3 for an early metal's d and 0.7 for a metal's p."}, "notes": ["Our DFT code projects the states on free atoms' orbitals, made orthogonal by Löwdin's method, and our own script averages over energy, so counts and shares are approximate.", "A shell's centre is the mean energy of the middle 80% of its filled states, over all its element's atoms, and its marks are the means around their 10% and 90% points. Its count includes its share of the bonds, so a formally empty shell has one too.", "Energies are from the valence-band top, and states are counted down to −12 eV, or −17 for Cs 5p, La 5d, Se 4p and S 3p. A shell may have gaps between its marks, so its centre is a mean and needn't be a level. Weight in a distant band can pull a mark far out, and the centre too.", "The shares of the highest filled and the lowest empty state are means over any states that are degenerate with them. Those within 0.3 eV can differ, since a flatter band nearby can outweigh that state.", "The rest of the states lies in shells that aren't named, such as most elements' outer s, or in no orbital, as between the atoms. Most metals' empty p shells aren't projected on, so their neighbours' counts and shares take in part of that weight.", "The empty d shell of Cs isn't projected on, so the other atoms' shares take in part of that weight.", "The d shell of La is wide enough to take in part of the neighbours' states, so its weight in the filled states can be too high.", "The f shell of La is empty in the free atom, so its count is mixed in from other states, and its weight in the filled states depends much on the projection.", "r²SCAN puts the empty f levels of La too low, so their share of the lowest empty states can be too high.", "These states are calculated without spin–orbit coupling, which would split Cs 5p and Se 4p.", "The remaining notes are on the crystal's structure and ground state.", "r²SCAN+rVV10 puts Cu's and Ag's filled d levels too high, so such a compound's gap is typically 0.6 to 1.1 eV too narrow, and can close."], "structure": {"cell": {"a": 4.263, "b": 14.957, "c": 14.619}, "sites": [["Cs", "4c", 0, 0.0956, 0.25], ["La", "8f", 0, 0.3647, 0.064], ["Cu", "4c", 0, 0.8346, 0.25], ["Se", "4a", 0, 0, 0], ["Se", "8f", 0, 0.2631, 0.6143], ["S", "4c", 0, 0.4121, 0.25]], "relaxed_in": "r²SCAN+rVV10", "starting_structure": "a calculated one from the Open Quantum Materials Database"}, "values": {"filled_shells": {"Cs 5p": {"electrons_per_atom": 6.0, "centre_eV": -8.05, "lower_mark_eV": -8.3, "upper_mark_eV": -7.6}, "La 5d": {"electrons_per_atom": 1.8, "centre_eV": null, "lower_mark_eV": null, "upper_mark_eV": -1.1}, "La 4f": {"electrons_per_atom": 0.2, "centre_eV": -1.47, "lower_mark_eV": -3.2, "upper_mark_eV": -0.3}, "Cu 3d": {"electrons_per_atom": 9.8, "centre_eV": -1.51, "lower_mark_eV": -3.0, "upper_mark_eV": -0.4}, "Se 4p": {"electrons_per_atom": 4.8, "centre_eV": -2.21, "lower_mark_eV": -3.5, "upper_mark_eV": -0.9}, "S 3p": {"electrons_per_atom": 4.9, "centre_eV": -2.65, "lower_mark_eV": -4.2, "upper_mark_eV": -0.5}}, "shares_within_0.3_eV_of_the_valence_band_top_percent": {"Cu 3d": 45, "S 3p": 23, "Se 4p": 22, "La 4f": 3, "La 5d": 3, "the rest": 3}, "shares_within_0.3_eV_of_the_conduction_band_bottom_percent": {"La 5d": 74, "Se 4p": 8, "La 4f": 7, "Cu 3d": 1, "the rest": 9}, "shares_of_the_highest_filled_state_percent": {"Cu 3d": 43, "S 3p": 28, "Se 4p": 20, "La 4f": 3, "La 5d": 1, "the rest": 4}, "shares_of_the_lowest_empty_state_percent": {"La 5d": 75, "Se 4p": 7, "La 4f": 4, "Cu 3d": 2, "S 3p": 1, "the rest": 11}}, "ground_state": {"method": "r²SCAN+rVV10", "program": "our DFT code", "energy_above_hull_meV_per_atom": 11, "magnetic_order": "none"}, "notes_on_the_results": {"notes": ["Part of La 5d lies far down, among the s bands, which pull its lower mark down to −11.4 eV, and can pull its centre too, which comes out at −3.34 eV, so neither is given as a value.", "The highest energy at which Cs 5p holds most of the states is −7.77 eV, and the next band begins 3.10 eV above that."]}, "run_times": {"this_property": ["Our DFT code, r²SCAN+rVV10 single point with density of states (16 atoms, 108 k-points, 784-point k-mesh for the density of states): 65 s on 16 vCPUs (AMD EPYC)."]}}